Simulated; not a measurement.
{"formula": "HfAg", "space_group": "P4/nmm", "property": "relaxed structure and ground state", "method": {"name": "r²SCAN-L", "program": "VASP 6.6.1", "in_general": "The crystal is relaxed with density functional theory in VASP, a plane-wave PAW code, using r²SCAN-L, a meta-GGA functional that takes the density's Laplacian in place of the orbitals' kinetic energy, with spin. DFT starts from a learned potential's guess (PET-MAD or PET-OMat) where that lies near the starting structure, and from the starting structure too where the guess goes far. A few collinear magnetic orders are tried wherever a moment survives, and the relaxation keeps the starting symmetry unless such an order lowers it. All this is at 0 K, for perfectly ordered crystals, without zero-point energy, spin–orbit coupling, a Hubbard U or long-range dispersion forces. VASP gives the energies, forces and stresses, and our own optimiser moves the atoms and the cell, with the stress corrected for the finite cutoff. With moments it converges badly in VASP at these settings. In our tests on 16 small magnets a tenth of its runs failed, and only four crystals had a result after four or more hours on 16 CPUs. Four elements that it doesn't take here converged in it to energies that seem too low by over 0.1 eV per atom, and a compound could do the same.", "caveats": ["In our tests this functional took one or more elements, which it isn't run on, to energies that seem too low by over 0.1 eV per atom. A compound could do the same."]}, "structure": {"origin_choice": 2, "cell": {"a": 3.429, "c": 6.655}, "sites": [["Hf", "2c", 0.25, 0.25, 0.1399], ["Ag", "2c", 0.25, 0.25, 0.6152]], "relaxed_in": "r²SCAN-L", "starting_structure": "a calculated one from the Materials Project", "before_relaxation": {"space_group": "P4/nmm", "origin_choice": 2, "cell": {"a": 3.422, "c": 6.572}, "sites": [["Hf", "2c", 0.25, 0.25, 0.1415], ["Ag", "2c", 0.25, 0.25, 0.6159]]}}, "values": {"volume_Å3_per_atom": 19.56, "density_g_per_cm3": 12.16, "formation_energy_eV_per_atom": -0.079, "band_gap_eV": 0.0, "magnetic_order": "none"}, "notes_on_the_results": {"notes": ["Relaxed HfAg: space group P4/nmm, 4 atoms in the primitive cell, 19.56 Å³ per atom, 12.16 g/cm³", "Neighbours: Hf has 6 Ag (4 at 2.92, 1 at 3.16 and 1 at 3.49 Å) and 8 Hf (4 at 3.06 and 4 at 3.43 Å). Ag has 4 Ag at 2.87 Å and 6 Hf (4 at 2.92, 1 at 3.16 and 1 at 3.49 Å) [4 more Ag at 3.43 Å].", "Formation energy: −0.079 eV per atom, from hcp Hf (space group P6_3/mmc) and fcc Ag (space group Fm-3m).", "Magnetism: no moments. No lower state came from starting with parallel or opposed spins.", "Band gap (r²SCAN-L): none, so it is a metal. The density of states at the Fermi level, averaged over about 0.1 eV, is 0.56 per eV per atom."]}, "run_times": {"this_calculation": ["VASP, r²SCAN-L single point, 9 runs (light settings): from 92 s (4 atoms, 294 k-points) to 10 min (8 atoms, 147 k-points, spin-polarised) on 4 vCPUs (AMD EPYC), summing to 39 min.", "VASP, r²SCAN-L single point (8 atoms, 192 k-points, spin-polarised, light settings): 4.5 min on 16 vCPUs (Intel Xeon).", "The learned potential PET-OMat, finite-difference Hessian to precondition DFT's relaxation, 2 runs (4 atoms): 8 to 10 s each on 4 vCPUs (AMD EPYC).", "VASP, r²SCAN-L relaxation, 2 runs (4 atoms, 4 steps): 4.7 min (294 k-points) and 6.0 min (1,352 k-points) on 16 vCPUs.", "VASP, r²SCAN-L single point with band energies (4 atoms, 512 k-points, bands at 158 k-points): 3.0 min on 16 vCPUs (AMD EPYC).", "Together these used 7.5 vCPU-hours."]}}